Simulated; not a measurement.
{"title": "Cl* + H* → HCl(g), at the two atoms of one dimer (Si–Cl and Si–H) on Si₀.₇₅Ge₀.₂₅(001)-2×1, strained to the lattice of Si (−1.0%)", "sort": "recombinative desorption", "process": "epitaxy on Si₀.₇₅Ge₀.₂₅ from the vapour, or its doping, pretreatment or contamination", "equation": "Cl* + H* → HCl(g)", "surface": "Si₀.₇₅Ge₀.₂₅(001)-2×1, strained to the lattice of Si (−1.0%): rows of dimers, eight to a cell. It is clean but for the reacting site. The site is the two atoms of one dimer (Si and Si), of which the first bears Cl and the second H. In the equation, * marks a group on the surface.", "series": [{"series": "recombinative desorption, as the crystal changes (reaction: Cl* + H* → HCl(g); face: (001)-2×1; cover of the other sites: none; strain: that of growth on Si; at the two atoms of one dimer (Si–Cl and Si–H))", "what_changes": "the crystal", "here": "Si₀.₇₅Ge₀.₂₅"}, {"series": "recombinative desorption, as the reaction changes (crystal: Si₀.₇₅Ge₀.₂₅; face: (001)-2×1; cover of the other sites: none; site: the two atoms of one dimer; strain: that of growth on Si)", "what_changes": "the reaction", "here": "Cl* + H* → HCl(g), at the two atoms of one dimer (Si–Cl and Si–H)"}, {"series": "recombinative desorption, as the cover of the other sites changes (reaction: Cl* + H* → HCl(g); crystal: Si₀.₇₅Ge₀.₂₅; face: (001)-2×1; strain: that of growth on Si; at the two atoms of one dimer (Si–Cl and Si–H))", "what_changes": "the cover of the other sites", "here": "none"}, {"series": "recombinative desorption, as the site changes (reaction: Cl* + H* → HCl(g); crystal: Si₀.₇₅Ge₀.₂₅; face: (001)-2×1; cover of the other sites: none; strain: that of growth on Si)", "what_changes": "the site", "here": "at the two atoms of one dimer (Si–Cl and Si–H)"}, {"series": "recombinative desorption, as the site's atoms change (reaction: Cl* + H* → HCl(g); crystal: Si₀.₇₅Ge₀.₂₅; face: (001)-2×1; cover of the other sites: none; site: the two atoms of one dimer; strain: that of growth on Si)", "what_changes": "the site's atoms", "here": "at the two atoms of one dimer (Si–Cl and Si–H)"}, {"series": "recombinative desorption, as the strain changes (reaction: Cl* + H* → HCl(g); crystal: Si₀.₇₅Ge₀.₂₅; face: (001)-2×1; cover of the other sites: none; at the two atoms of one dimer (Si–Cl and Si–H))", "what_changes": "the strain", "here": "that of growth on Si"}], "method": {"slab": "The slab has 7 atomic layers, and was built, before its strain, at the weighted mean of the r²SCAN+rVV10 lattice constants of Si and Ge. Its atoms are in one fixed random arrangement, apart from the site's, and other arrangements would give other values. Its lowest two layers are held, as is the underside's ending of H. The top's reconstruction and cover were chosen, and weren't tested against others. For this record DFT relaxed all but the 64 held atoms of the slab's 146 (Ge₂₇Si₈₅H₃₃Cl), in a periodic cell of 15.37 by 15.37 Å at 90° (2.36 nm²) that is 25 Å high.", "dft": "Plane-wave PAW DFT in our DFT code, with a cutoff of 510 eV (around which the plane waves fade out), the single k-point (0.25, 0.25), Gaussian smearing of 0.02 eV and a dipole correction. Each gas is one molecule in a box, at the same cutoff. Structures were converged on r²SCAN+rVV10's own forces, to 0.03 eV/Å unless a doubt says otherwise, by our optimiser, in which a learned potential only chooses the next point. Each energy is then a single point with a search for lower electronic states, magnetic ones included. The values in HSE06-D3(BJ), rev-vdW-DF2 and RPBE are such single points on r²SCAN+rVV10's structures, and not those methods' own minima or saddles. RPBE has no dispersion term, so can put a state that dispersion binds, as it does a large adsorbed molecule, far too high.", "search": "Paths were searched with the potential PET-MAD (PET-MAD-S 1.6, learned from r²SCAN without spin), with D3(BJ) added. From 3 choices of reacting atoms it relaxed 95 poses with the bonds half made, tried to climb from 3 of them to saddles, and drove the bonds from 10 other starts, and found 9 paths, repeats included. 2 of the lowest paths were then tried in DFT. The record gives one that runs downhill from the gas if there is one, and otherwise the lowest, preferring those without side reactions. A lower path, or another reaction altogether, may exist.", "zero_point_terms": "They are harmonic, from the vibrations of 8 atoms at and around the reacting bonds, with all the others held. Each is for r²SCAN+rVV10's own states, and needn't suit a method whose value is between others."}, "known_errors": ["This sort of step missed our check against measurements. Against 6 measured barriers to the desorption of H₂ from Si, Ge and diamond, and of HCl and HBr from Ge, with zero-point terms added and the lowest of our mechanisms for each, r²SCAN+rVV10 was off by 0.33 eV on average (15% of their mean size), and too high in 4. On the same structures the error was 0.34 eV (15%) in HSE06-D3(BJ), 0.43 eV (19%) in rev-vdW-DF2, 0.49 eV (21%) in RPBE. Of 8 differences over 0.3 eV between those cases, r²SCAN+rVV10 had the right sign in 8, and was off by 0.63 eV (39%) on average. Most of the references rest on desorption peaks with an assumed prefactor, and are uncertain by about 15%. The largest misses, on diamond, are each for one mechanism. ", "In 94 random steps of this kind, a second search with two to four times the tries found a path more than 0.1 eV lower, or one with no barrier, in 6, where barriers averaged 1.0 eV. Six slower ones hadn't ended, and neither search can find a mechanism that wasn't among its routes.", "On our structures, mostly of non-metals, VASP's single points repeated 133 of r²SCAN+rVV10's barriers to 0.008 eV on average (1% of their mean size), and 159 reaction energies to 0.012 eV (1%). A finer k-mesh moved such values by under 0.01 eV on average (under 1%), and by 0.17 eV at most.", "Energies are electronic ones, extrapolated to no smearing, with no zero-point, thermal or entropy terms and no spin–orbit coupling. They hold for this slab and coverage, and the slab's size wasn't varied for this case."], "doubts": ["Some of these results are doubtful; see the notes after them."], "reacting_bonds": {"site_and_mechanism": "the two groups join and leave", "bonds_to_form": ["Cl146–H145"], "bonds_to_break": ["Si12–H145"], "pairs_that_the_search_drew_together": ["Si11–H145"], "bonds_free_to_break_or_stay": ["Si11–Cl146"]}, "outcome": "No saddle was found. The atoms were dragged into the product's bonding, and fell out of it when they were let go. So as far as it was followed, the step needs only the rise to the products apart. The rest of the way to the gas wasn't calculated.", "values": [{"quantity": "rise with no saddle", "definition": "The energy of the products apart less that of the surface before the step. r²SCAN+rVV10 found no saddle on the way. The other methods didn't test for one.", "eV": {"r²SCAN+rVV10": 2.86, "HSE06-D3(BJ)": 2.78, "rev-vdW-DF2": 2.58, "RPBE": 2.24}, "agreement": "The slab's 3 methods with dispersion span 0.28 eV, or 10% of r²SCAN+rVV10's value.", "zero_point_term_to_add_eV": {"r²SCAN+rVV10": -0.08}}, {"quantity": "reaction energy", "definition": "The energy of the products apart less that of the surface before the step. It's negative where the step releases energy. The surface after is the lowest of 3 relaxed forms.", "eV": {"r²SCAN+rVV10": 2.86, "HSE06-D3(BJ)": 2.78, "rev-vdW-DF2": 2.58, "RPBE": 2.24}, "agreement": "The slab's 3 methods with dispersion agree on the sign, and span 0.28 eV, or 10% of r²SCAN+rVV10's value. RPBE, without dispersion, has the same sign as r²SCAN+rVV10.", "zero_point_term_to_add_eV": {"r²SCAN+rVV10": -0.08}}], "notes": ["HSE06-D3(BJ)'s values are less sure, since the program warned of the surface before the step and the surface after the step (dispersion reference change)."], "states": {"about": "All of these are r²SCAN+rVV10's, unless a key names another method. An atom's number is its place in the cell, and a bonded neighbour is any atom within about 1.3 times the sum of the covalent radii, which at a saddle can be a mere contact. Energies count from the surface before the step, with any arriving gas far away. Stiff vibrations are the harmonic ones above 1300 cm⁻¹, of the atoms around the reacting bonds alone. Bader's charges are left out where their basins were doubtful, and on a slab with covalent bonds between like atoms, where their signs can mislead. Löwdin's are on another scale, and are too positive by the electrons that their orbitals miss, as their mean shows. A slab's gap and edges are those of the whole thin slab at its k-points, surface states and underside included, so they aren't the material's own. Those points omit Γ, so they can overstate even the slab's gap, and serve only to compare states. Where a molecule has no bound empty level, its LUMO is a state of its box. The dipole is the whole cell's, and is positive where its positive end is on top.", "in_order": [{"state": "the surface before the step", "is": "a minimum", "energy_eV": 0.0, "lengths_Å": {"Cl146–H145": 3.72, "Si12–H145": 1.49, "Si11–H145": 3.28, "Si11–Cl146": 2.08}, "stiff_vibrations_per_cm": [2174], "bonded_neighbours_Å": {"Si11": "Cl146 2.08, Si27 2.35, Si12 2.40, Ge23 2.39", "Si12": "H145 1.49, Si28 2.35, Si24 2.36, Si11 2.40", "H145": "Si12 1.49", "Cl146": "Si11 2.08"}, "loewdin_charges_e": {"Si11": 0.39, "Si12": 0.16, "H145": -0.03, "Cl146": -0.23, "mean of all atoms": 0.04}, "gap_eV": {"r²SCAN+rVV10": 0.73, "HSE06-D3(BJ)": 1.12}, "band_edges_from_the_vacuum_eV": {"r²SCAN+rVV10": {"highest_filled": -5.39, "lowest_empty": -4.66}, "HSE06-D3(BJ)": {"highest_filled": -5.56, "lowest_empty": -4.44}}, "dipole_e_Å": -0.33}, {"state": "the path's start", "is": "a minimum", "energy_eV": 0.0, "lengths_Å": {"Cl146–H145": 3.71, "Si12–H145": 1.49, "Si11–H145": 3.28, "Si11–Cl146": 2.08}}, {"state": "the path's end", "is": "no minimum, but the point to which the atoms were dragged", "energy_eV": 2.72, "lengths_Å": {"Cl146–H145": 1.28, "Si12–H145": 3.46, "Si11–H145": 3.94, "Si11–Cl146": 4.07}}, {"state": "the surface after the step", "is": "a minimum", "bonded_neighbours_Å": {"Si11": "Si27 2.32, Si12 2.33, Ge23 2.36", "Si12": "Si11 2.33, Si28 2.38, Si24 2.38"}, "loewdin_charges_e": {"Si11": 0.25, "Si12": -0.13, "mean of all atoms": 0.04}, "gap_eV": {"r²SCAN+rVV10": 0.7, "HSE06-D3(BJ)": 1.08}, "band_edges_from_the_vacuum_eV": {"r²SCAN+rVV10": {"highest_filled": -5.34, "lowest_empty": -4.65}, "HSE06-D3(BJ)": {"highest_filled": -5.5, "lowest_empty": -4.42}}, "dipole_e_Å": -0.27}, {"state": "the leaving gas", "is": "a molecule of HCl", "lengths_Å": {"Cl146–H145": 1.28}, "stiff_vibrations_per_cm": [2972], "bonded_neighbours_Å": {"H145": "Cl146 1.28", "Cl146": "H145 1.28"}, "loewdin_charges_e": {"H145": 0.28, "Cl146": -0.19, "mean of all atoms": 0.05}, "homo_lumo_gap_eV": {"r²SCAN+rVV10": 7.77, "HSE06-D3(BJ)": 8.29}}]}, "structures": {"about": "Positions in Å of the reacting groups and the atoms that hold them, with the vacuum along +z. The slab is periodic in its plane, so two bonded atoms may be printed a cell apart. The minima and saddles are r²SCAN+rVV10's.", "the path's start": "Si11 8.39 7.74 15.13; Si12 10.80 7.69 15.15; Ge23 7.81 5.72 14.00; Si24 11.43 5.79 13.92; Si27 7.85 9.70 13.96; Si28 11.44 9.57 13.90; H145 11.36 7.70 16.53; Cl146 7.69 7.76 17.09", "the surface after the step": "Si11 8.73 7.73 14.71; Si12 10.95 7.69 15.41; Ge23 7.78 5.68 14.03; Si24 11.44 5.85 13.97; Si27 7.84 9.74 13.96; Si28 11.44 9.50 13.95"}, "notes_on_the_results": {"doubts": ["Another proposed path, which might be lower, came to nothing in DFT. It reacted in another way first."]}, "run_times": ["relaxations with the learned potential PET-MAD and D3(BJ) (146 atoms): 47 s on 8 vCPUs (AMD EPYC).", "r²SCAN+rVV10 relaxation in our DFT code, with the learned potential PET-MAD choosing the steps, 7 runs (144 to 146 atoms): 52 to 135 s each on 16 vCPUs (AMD EPYC).", "r²SCAN+rVV10 single point in our DFT code, with a search for lower electronic states, 10 runs (144 to 146 atoms): 164 to 451 s each on 16 vCPUs (AMD EPYC).", "search for the step's paths with the learned potential PET-MAD and D3(BJ) (146 atoms): 2,624 s on 16 vCPUs (Intel Xeon).", "r²SCAN+rVV10 search for saddles and their ends in our DFT code, with the learned potential PET-MAD choosing the steps (146 atoms): 6,636 s on 16 vCPUs (AMD EPYC).", "r²SCAN+rVV10 relaxation of a molecule in our DFT code, with the learned potential PET-MAD choosing the steps (2 atoms): 16 s on 8 vCPUs (AMD EPYC).", "r²SCAN+rVV10 single point of a molecule in our DFT code, with a search for lower electronic states (2 atoms): 20 s on 8 vCPUs (AMD EPYC).", "rev-vdW-DF2 single point of a molecule in our DFT code, with a search for lower electronic states (2 atoms): 12 s on 8 vCPUs (AMD EPYC).", "RPBE single point of a molecule in our DFT code, with a search for lower electronic states (2 atoms): 9 s on 8 vCPUs (AMD EPYC).", "HSE06-D3(BJ) single point of a molecule in our DFT code, with a search for lower electronic states (2 atoms): 14 s on 8 vCPUs (AMD EPYC).", "rev-vdW-DF2 single point in our DFT code, with a search for lower electronic states, 2 runs (144 to 146 atoms): 97 to 112 s each on 16 vCPUs (AMD EPYC).", "RPBE single point in our DFT code, with a search for lower electronic states, 2 runs (144 to 146 atoms): 78 to 91 s each on 16 vCPUs (AMD EPYC).", "HSE06-D3(BJ) single point in our DFT code, with a search for lower electronic states, 2 runs (144 to 146 atoms): 26 to 29 s each on one H200.", "r²SCAN+rVV10 force constants by finite differences in our DFT code, 2 runs (144 to 146 atoms): 686 to 694 s each on 16 vCPUs (AMD EPYC).", "r²SCAN+rVV10 force constants by finite differences in our DFT code (2 atoms): 28 s on 8 vCPUs (AMD EPYC)."]}